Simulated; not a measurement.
{"formula": "ZnGaAlTe3Se", "space_group": "P1", "property": "band gap under pressure", "method": {"name": "r²SCAN+rVV10, from cells of slightly less and more volume with the shape and atoms relaxed, at 0 K", "program": "dft", "known_error": "In our tests of r²SCAN on nine mostly stiff crystals without moments, the gap's dE/d ln V was on average 1.0 eV from the measured one and its dE/dP 7 meV per GPa, though a soft crystal's error per GPa can be many times that."}, "notes": ["The slopes leave out spin–orbit coupling, which can change them.", "The remaining notes are on the crystal's structure and ground state.", "The gap in r²SCAN+rVV10 is typically 20 to 30% too narrow, by our tests.", "With spin–orbit coupling a gap in r²SCAN+rVV10 is usually too narrow, so it needn't be nearer the real one than the gap without."], "caution": "Some of these results are doubtful; see the notes after them.", "values": {"gap_slope_with_pressure_meV_per_GPa": -66.0, "gap_slope_with_log_volume_eV": 2.56, "least_direct_gap_slope_with_log_volume_eV": null, "hydrostatic_bulk_modulus_GPa": 38.8}, "structure": {"cell": {"a": 5.88, "b": 5.888, "c": 7.097, "alpha": 114.34, "beta": 113.47, "gamma": 90.9}, "sites": [["Zn", "1a", 0, 0, 0], ["Ga", "1a", 0.7545, 0.2795, 0.5137], ["Al", "1a", 0.5208, 0.5218, 0.9972], ["Te", "1a", 0.1401, 0.1224, 0.7361], ["Te", "1a", 0.3795, 0.8783, 0.2717], ["Te", "1a", 0.9107, 0.4169, 0.2707], ["Se", "1a", 0.6247, 0.6392, 0.7482]], "relaxed_in": "r²SCAN+rVV10", "starting_structure": "a calculated one from the Open Quantum Materials Database"}, "ground_state": {"method": "r²SCAN+rVV10", "program": "dft", "energy_above_hull_meV_per_atom": 27, "band_gap_eV": 1.68, "band_gap_with_spin_orbit_eV": 1.47, "magnetic_order": "none"}, "notes_on_the_results": {"notes": ["With 2% less and more volume (steps of 0.02 in ln V), and the shape and atoms relaxed, the pressure changes by +0.81 and −0.74 GPa, which is a bulk modulus of 38.8 GPa. Each 1% of volume changes a by 0.35%, b by 0.36% and c by 0.30%, and the angles too.", "The r²SCAN+rVV10 gap changes by −53 meV when squeezed and by +49 meV when stretched, so dE/d ln V is 2.56 eV and dE/dP is −66.0 meV per GPa.", "The least direct gap changes by −13 meV when squeezed and by −11 meV when stretched. Those make no single slope. The squeezed side alone gives a dE/d ln V of 0.66 eV and the stretched side −0.53, and neither counts as a result."]}, "run_times": {"this_property": ["r²SCAN+rVV10 relaxation in a fixed cell, 9 runs (7 atoms, 240 k-points): from 13 s (1 step) to 44 s (5 steps) on 16 vCPUs (AMD EPYC), summing to 4.9 min.", "r²SCAN+rVV10 single point with band energies, 3 runs (7 atoms, 4×4×4 k-mesh, bands at 96 k-points): 7 to 10 s each on 16 vCPUs (AMD EPYC), summing to 26 s.", "Together these used 85 vCPU-minutes."]}}